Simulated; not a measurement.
{"formula": "Y5Sc4Ga4", "space_group": "I4/m", "property": "plasma frequency and Fermi velocity", "method": {"name": "r²SCAN", "program": "The DFT code and BoltzTraP2 26.3.1", "known_error": "In our tests on 28 metals, its plasma frequencies missed the measured ones by 13% in the median and were mostly too high, most of all in the magnets Fe and FeSn, at 1.7 and 2.6 times the measured."}, "notes": ["BoltzTraP2 interpolated the bands from 294 irreducible k-points. The sums over the Fermi surface are at 300 K, without spin–orbit coupling. The plasma frequency is Drude's, unscreened. All electrons are taken to have one mean free path λ, which isn't calculated. Correlations that make electrons heavier are left out.", "These are the figures of the magnetic order that is given, and can change much with that order."], "caution": "The crystal's structure or ground state is in some doubt; see the notes after the results.", "structure": {"cell": {"a": 11.898, "c": 4.518}, "sites": [["Y", "2a", 0, 0, 0], ["Y", "8h", 0.3041, 0.3793, 0], ["Sc", "8h", 0.1035, 0.5852, 0], ["Ga", "8h", 0.0716, 0.248, 0]], "relaxed_in": "r²SCAN", "starting_structure": "a calculated one from the Alexandria database"}, "values": {"plasma_frequency_eV": 1.66, "rms_fermi_velocity_1e5_m_per_s": 1.96, "resistivity_times_mean_free_path_1e-16_ohm_m2": 37.3, "lowest_plasma_frequency_eV": 1.53, "highest_plasma_frequency_eV": 1.91, "resistivity_times_mean_free_path_along_best_axis_1e-16_ohm_m2": 28.8, "resistivity_times_mean_free_path_along_worst_axis_1e-16_ohm_m2": 43.8, "spin_polarisation_of_current_percent": -4}, "ground_state": {"method": "r²SCAN", "program": "dft", "energy_above_hull_meV_per_atom": 49, "magnetic_order": "ferrimagnetic", "kind_of_order_is_decided_in_this_method": false}, "notes_on_the_results": {"notes": ["The plasma frequency is 1.53 eV in the ab plane and 1.91 along c, with a root mean square of 1.66.", "The resistivity times λ is 43.8 × 10⁻¹⁶ Ω m² in the ab plane and 28.8 along c, with a harmonic mean of 37.3.", "The mean plasma frequency is 1.16 eV for the majority spin and 1.20 eV for the minority spin, which add in squares. In these sums the two spins have 0.20 and 0.47 states per eV and atom, with root-mean-square velocities of 2.49 and 1.69 × 10⁵ m/s. With one relaxation time, the current's spin polarisation is 4%, in favour of the minority spin.", "The remaining notes are on the crystal's structure and ground state.", "The magnetic order is undecided, since the lowest states are too close to rank with confidence. DFT often gives a metal weak moments that the real one lacks, so this one's may not be real."]}, "run_times": {"this_property": ["r²SCAN single point with band energies, 5 runs (13 atoms, 324 k-points, spin-polarised): from 46 s (bands at 50 k-points) to 84 s (bands at 320 k-points) on 16 vCPUs (AMD EPYC), summing to 5.5 min.", "BoltzTraP2, band interpolation and Boltzmann transport, 3 runs (13 atoms): from 7 s (19 bands, 50 irreducible k-points) to 8 s (19 bands, 294 irreducible k-points) on 4 vCPUs (AMD EPYC), summing to 22 s.", "Together these used 90 vCPU-minutes."]}}